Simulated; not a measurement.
{"formula": "Zr11Pt4Zn9", "space_group": "Cmmm", "property": "orbital make-up of the electronic states", "method": {"name": "r²SCAN, with Löwdin's projections of the states", "program": "our DFT code", "known_error": "In our tests on 61 crystals, our DFT code and VASP agreed within 0.05 eV on a centre and 1 point on a share nine times in ten, but another choice of orbitals often changes a share by 10 to 60% of itself, and typically moves a centre by 0.1 eV, or by 0.3 for an early metal's d and 0.7 for a metal's p."}, "notes": ["Our DFT code projects the states on free atoms' orbitals, made orthogonal by Löwdin's method, and our own script averages over energy, so counts and shares are approximate.", "A shell's centre is the mean energy of the middle 80% of its filled states, over all its element's atoms, and its marks are the means around their 10% and 90% points. Its count includes its share of the bonds, so a formally empty shell has one too.", "In our tests against measurement (in arXiv:1505.05245 and arXiv:2007.11150), r²SCAN put the d states of Zn and Cd 1.6 to 3.2 eV too high.", "Energies are from the Fermi level, and states are counted down to −12 eV, or −17 for Zr 4d and Zn 3d. A shell may have gaps between its marks, so its centre is a mean and needn't be a level. Weight in a distant band can pull a mark far out, and the centre too.", "Densities of states are of both spins, and are converged to about 5%, except beside narrow peaks and in dips. Those at the Fermi level are averaged over about 0.1 eV, so beside a steep edge they take in its tail.", "The rest of the states lies in shells that aren't named, such as most elements' outer s, or in no orbital, as between the atoms. Most metals' empty p shells aren't projected on, so their neighbours' counts and shares take in part of that weight.", "These states are calculated without spin–orbit coupling, which would split Pt 5d."], "caution": "The crystal's structure or ground state is in some doubt; see the notes after the results.", "values": {"filled_shells": {"Zr 4d": {"electrons_per_atom": 3.3, "centre_eV": -2.11, "lower_mark_eV": -5.4, "upper_mark_eV": -0.3}, "Pt 5d": {"electrons_per_atom": 8.8, "centre_eV": -4.41, "lower_mark_eV": -5.6, "upper_mark_eV": -3.0}, "Zn 3d": {"electrons_per_atom": 9.9, "centre_eV": -7.23, "lower_mark_eV": -7.4, "upper_mark_eV": -7.0}}, "states_at_the_fermi_level_per_eV_per_atom": 0.52, "mean_states_per_eV_per_atom_in_ranges_from_the_fermi_level": {"−1.5 to 0 eV": 0.69, "−0.3 to 0 eV": 0.61, "0 to 0.3 eV": 0.51, "0 to 1.5 eV": 0.68}, "shares_at_the_fermi_level_percent": {"Zr 4d": 69, "Pt 5d": 6, "Zn 3d": 1, "the rest": 24}, "states_at_the_fermi_level_per_eV_per_atom_of_its_element": {"Zr 4d": 0.79, "Pt 5d": 0.19, "Zn 3d": 0.01}}, "structure": {"cell": {"a": 13.168, "b": 20.127, "c": 3.372}, "sites": [["Zr", "2a", 0, 0, 0], ["Zr", "4g", 0.2843, 0, 0], ["Zr", "4i", 0, 0.1675, 0], ["Zr", "4i", 0, 0.3625, 0], ["Zr", "8p", 0.2315, 0.1738, 0], ["Pt", "8q", 0.1555, 0.4001, 0.5], ["Zn", "2c", 0.5, 0, 0.5], ["Zn", "8q", 0.1056, 0.2635, 0.5], ["Zn", "8q", 0.1334, 0.0737, 0.5]], "relaxed_in": "r²SCAN", "starting_structure": "a calculated one from the Alexandria database"}, "ground_state": {"method": "r²SCAN", "program": "our DFT code", "energy_above_hull_meV_per_atom": 56, "magnetic_order": "ferromagnetic", "kind_of_order_is_decided_in_this_method": false}, "notes_on_the_results": {"notes": ["Within 1.5 eV of the Fermi level the density of states, per eV and atom and averaged over about 0.1 eV, is highest (1.03) at +1.20 eV. Within 1.5 eV of the Fermi level it is lowest (0.50) at +0.10 eV.", "The remaining notes are on the crystal's structure and ground state.", "The magnetic order is undecided, since the lowest states are too close to rank with confidence. DFT often gives a metal weak moments that the real one lacks, so this one's may not be real."]}, "run_times": {"this_property": ["Our DFT code, r²SCAN single point with density of states (24 atoms, 176 k-points, 684-point k-mesh for the density of states, spin-polarised): 8.8 min on 16 vCPUs (Intel Xeon)."]}}